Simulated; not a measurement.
{"formula": "C22H24N2O18", "space_group": "P-1", "property": "refractive index and optical absorption", "method": {"name": "r²SCAN+rVV10 by independent particles, moved to HSE06's gap, without excitons, local fields, phonons or spin–orbit coupling", "program": "dft", "known_error": "In our tests on three crystals of molecules or rare-gas atoms the refractive index was 6 to 9% too high, partly because their relaxed cells are denser than the measured ones."}, "notes": ["Local fields, which are strong in a molecule or a molecular ion, would lower the index most along its bonds, and can halve the birefringence, though they hardly changed a carbonate's.", "The onsets rest on HSE06's gap, which is too narrow in such crystals, and leave out excitons, which lower a real edge and so take back much of that error, or reverse it. In our two tests, that gap lay 0.3 and 0.4 eV above the measured edge of absorption.", "Coordinates of k are in the reciprocal axes of the conventional cell.", "The remaining notes are on the crystal's structure and ground state.", "In a crystal of molecules, the gap in r²SCAN+rVV10 was typically 35 to 45% narrower than by G₀W₀ in our tests."], "values": {"refractive_index_at_long_wavelengths": 1.73, "electronic_permittivity": 3.0, "refractive_index_at_589_nm": 1.78, "refractive_index_at_589_nm_by_polarisation": {"at 34° from b": 1.56, "at 51° from c": 1.85, "at 39° from c": 1.9}, "birefringence_at_long_wavelengths": 0.294, "birefringence_at_589_nm": 0.338, "abbe_number": 21, "onset_of_direct_absorption_at_1_per_μm_eV": 4.15, "onset_above_band_gap_eV": 0.0, "onset_of_direct_absorption_at_10_per_μm_eV": 4.17, "direct_absorption_at_589_nm_per_μm": 0, "efficiency_of_an_ideal_solar_cell_0.5_μm_thick_by_direct_absorption_percent": 0.0}, "structure": {"cell": {"a": 7.995, "b": 8.03, "c": 9.617, "alpha": 82.9, "beta": 76.32, "gamma": 74.3}, "sites": [["C", "2i", 0.0292, 0.4802, 0.0711], ["C", "2i", 0.1422, 0.0936, 0.4187], ["C", "2i", 0.2762, 0.4657, 0.451], ["C", "2i", 0.2922, 0.9397, 0.4397], ["C", "2i", 0.3164, 0.9071, 0.5805], ["C", "2i", 0.3989, 0.8395, 0.1781], ["C", "2i", 0.4099, 0.8334, 0.3326], ["C", "2i", 0.4266, 0.3267, 0.4886], ["C", "2i", 0.4493, 0.2946, 0.6291], ["C", "2i", 0.4518, 0.7352, 0.7751], ["C", "2i", 0.4517, 0.7725, 0.6183], ["H", "2i", 0.0031, 0.741, 0.1002], ["H", "2i", 0.0812, 0.5338, 0.8404], ["H", "2i", 0.0714, 0.6453, 0.5274], ["H", "2i", 0.1341, 0.3605, 0.0702], ["H", "2i", 0.137, 0.0128, 0.2391], ["H", "2i", 0.1385, 0.5987, 0.1958], ["H", "2i", 0.1893, 0.0019, 0.9785], ["H", "2i", 0.2089, 0.6356, 0.0199], ["H", "2i", 0.226, 0.9884, 0.6623], ["H", "2i", 0.2789, 0.1337, 0.8854], ["H", "2i", 0.3591, 0.3761, 0.7109], ["H", "2i", 0.4673, 0.2033, 0.0674], ["O", "2i", 0.0742, 0.1139, 0.306], ["O", "2i", 0.0808, 0.2001, 0.5118], ["O", "2i", 0.1763, 0.0849, 0.8963], ["O", "2i", 0.1676, 0.5468, 0.5603], ["O", "2i", 0.2487, 0.8882, 0.1439], ["O", "2i", 0.2606, 0.4988, 0.3262], ["O", "2i", 0.359, 0.6448, 0.8487], ["O", "2i", 0.4542, 0.1835, 0.1769], ["O", "2i", 0.4578, 0.2122, 0.9107], ["N", "2i", 0.0994, 0.623, 0.0988]], "relaxed_in": "r²SCAN+rVV10", "starting_structure": "a measured one from the Crystallography Open Database"}, "ground_state": {"method": "r²SCAN+rVV10", "program": "dft", "energy_above_hull_meV_per_atom": 124, "magnetic_order": "none"}, "notes_on_the_results": {"notes": ["Every transition is moved up by 0.88 eV, which makes the least direct gap 4.15 eV, as in HSE06. That is also its band gap.", "The transition across r²SCAN+rVV10's least direct gap, at the zone-boundary point k = (0.5, 0.5, 0.5), is weak: its Kane energy 2|p|²/m is 0.43 eV, as a mean over polarisations. The first transition at that point whose mean Kane energy is 1 eV or more lies 0.38 eV higher. But absorption is strong just above that gap, so the transition across the least direct gap doesn't describe the edge.", "Some polarisation reaches 1 per μm at 4.15 eV, and at 4.46 eV all of them do, a spread of 0.32 eV. The first polarisation lies at 21° from c and the last at 29° from a, 88° apart.", "Up to 11 eV, the mean ε₂, smoothed by 0.1 eV, has peaks of 3.1 at 4.5 eV, 2.0 at 5.3 eV, 2.3 at 5.9 eV and 2.2 at 8.1 eV."]}, "run_times": {"this_property": ["HSE06 single point with band energies (66 atoms, 12 k-points, bands at 7 k-points): 64 s on 16 vCPUs (Intel Xeon).", "r²SCAN+rVV10 single point with independent-particle optics (66 atoms, 36 k-points, 263 bands, k·p interpolation between the k-points): 84 s on 16 vCPUs (Intel Xeon).", "r²SCAN+rVV10 single point with independent-particle optics (66 atoms, 36 k-points, 1 k-point for the optics, 89 empty bands): 41 s on 16 vCPUs (Intel Xeon).", "Together these used 50 vCPU-minutes."]}}